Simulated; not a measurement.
{"formula": "SrAg2ZnIn", "space_group": "Imm2", "property": "plasma frequency and Fermi velocity", "method": {"name": "r²SCAN", "program": "The DFT code and BoltzTraP2 26.3.1", "known_error": "In our tests on 28 metals, its plasma frequencies missed the measured ones by 13% in the median and were mostly too high, most of all in the magnets Fe and FeSn, at 1.7 and 2.6 times the measured."}, "notes": ["BoltzTraP2 interpolated the bands from 787 irreducible k-points. The sums over the Fermi surface are at 300 K, without spin–orbit coupling. The plasma frequency is Drude's, unscreened. All electrons are taken to have one mean free path λ, which isn't calculated. Correlations that make electrons heavier are left out."], "structure": {"cell": {"a": 4.546, "b": 4.482, "c": 11.487}, "sites": [["Sr", "2a", 0, 0, 0], ["Ag", "2a", 0, 0, 0.3928], ["Ag", "2b", 0, 0.5, 0.7421], ["Zn", "2a", 0, 0, 0.6165], ["In", "2b", 0, 0.5, 0.2474]], "relaxed_in": "r²SCAN", "starting_structure": "a calculated one from the Alexandria database"}, "values": {"plasma_frequency_eV": 5.61, "rms_fermi_velocity_1e5_m_per_s": 8.34, "resistivity_times_mean_free_path_1e-16_ohm_m2": 13.7, "lowest_plasma_frequency_eV": 4.65, "highest_plasma_frequency_eV": 6.26, "resistivity_times_mean_free_path_along_best_axis_1e-16_ohm_m2": 11.0, "resistivity_times_mean_free_path_along_worst_axis_1e-16_ohm_m2": 20.5}, "ground_state": {"method": "r²SCAN", "program": "dft", "energy_above_hull_meV_per_atom": 50, "magnetic_order": "none"}, "notes_on_the_results": {"notes": ["The plasma frequency is 6.26 eV along b, 5.78 along a and 4.65 along c, with a root mean square of 5.61. On their own k-mesh, these sums have 0.40 states per eV and atom at the Fermi level.", "The resistivity times λ is 11.0 × 10⁻¹⁶ Ω m² along b, 12.5 along a and 20.5 along c, with a harmonic mean of 13.7."]}, "run_times": {"this_property": ["r²SCAN single point with band energies, 4 runs (5 atoms, 432 k-points): from 23 s (bands at 132 k-points) to 49 s (bands at 320 k-points) on 4 vCPUs (AMD EPYC), summing to 2.7 min.", "r²SCAN single point with band energies (5 atoms, 432 k-points, bands at 787 k-points): 16 s on 16 vCPUs (AMD EPYC).", "BoltzTraP2, band interpolation and Boltzmann transport, 3 runs (5 atoms, 5 bands): from 11 s (132 irreducible k-points) to 12 s (787 irreducible k-points) on 4 vCPUs (AMD EPYC), summing to 35 s.", "Together these used 18 vCPU-minutes."]}}